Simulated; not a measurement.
{"formula": "C14H14ClNO4", "space_group": "P-1", "property": "electric field gradients and quadrupole couplings", "method": {"name": "r²SCAN+rVV10", "program": "dft", "known_error": "In our tests on 74 crystals, 83 quadrupole couplings of various elements lay typically 10% from the measured ones, and within 25% four times in five, though small ones can be far off."}, "notes": ["The gradients are for atoms at rest. Vzz is the tensor's principal value of largest size. A coupling is the size of eQVzz/h, for the isotope's tabulated quadrupole moment Q (Stone, IAEA, INDC(NDS)-0833, 2021). A site's number counts its element's sites in the structure's order.", "Our tests had no ²H, and no ¹⁴N in a molecule. Where water or a CH₃, NH₃ or NH₄ group turns, a measured coupling is an average, and can be far smaller."], "caution": "Some of these results are doubtful; see the notes after them.", "structure": {"cell": {"a": 7.342, "b": 9.619, "c": 9.588, "alpha": 76.16, "beta": 73.03, "gamma": 86.48}, "sites": [["C", "2i", 0.0183, 0.3962, 0.2825], ["C", "2i", 0.0741, 0.6317, 0.1194], ["C", "2i", 0.1168, 0.4834, 0.1453], ["C", "2i", 0.1164, 0.5485, 0.6108], ["C", "2i", 0.1453, 0.3986, 0.6497], ["C", "2i", 0.1656, 0.7235, 0.9791], ["C", "2i", 0.1814, 0.9526, 0.8155], ["C", "2i", 0.2168, 0.6452, 0.4667], ["C", "2i", 0.2506, 0.4273, 0.0325], ["C", "2i", 0.2753, 0.0298, 0.3817], ["C", "2i", 0.2776, 0.8886, 0.3395], ["C", "2i", 0.2955, 0.6653, 0.8723], ["C", "2i", 0.3395, 0.5183, 0.898], ["C", "2i", 0.3933, 0.2196, 0.9559], ["H", "2i", 0.0478, 0.283, 0.3055], ["H", "2i", 0.1193, 0.0572, 0.8224], ["H", "2i", 0.1363, 0.9096, 0.7347], ["H", "2i", 0.1316, 0.059, 0.4385], ["H", "2i", 0.1924, 0.8889, 0.2628], ["H", "2i", 0.337, 0.9618, 0.7795], ["H", "2i", 0.3297, 0.115, 0.2817], ["H", "2i", 0.3338, 0.2382, 0.8612], ["H", "2i", 0.3635, 0.0253, 0.4567], ["H", "2i", 0.366, 0.733, 0.7642], ["H", "2i", 0.3897, 0.1052, 0.0069], ["H", "2i", 0.4219, 0.8558, 0.2891], ["H", "2i", 0.4437, 0.4796, 0.8101], ["H", "2i", 0.461, 0.7392, 0.0818], ["O", "2i", 0.1156, 0.863, 0.9621], ["O", "2i", 0.1967, 0.783, 0.4767], ["O", "2i", 0.2768, 0.2843, 0.07], ["O", "2i", 0.3042, 0.6094, 0.3529], ["N", "2i", 0.0559, 0.3136, 0.7753], ["Cl", "2i", 0.3153, 0.3144, 0.5274]], "relaxed_in": "r²SCAN+rVV10", "starting_structure": "a measured one from the Crystallography Open Database"}, "values": {"sites": {"C1": {"Vzz_1e21_V_per_m2": 4.19, "asymmetry": 0.11}, "C2": {"Vzz_1e21_V_per_m2": -2.06, "asymmetry": 0.79}, "C3": {"Vzz_1e21_V_per_m2": 2.06, "asymmetry": 0.1}, "C4": {"Vzz_1e21_V_per_m2": -1.23, "asymmetry": 0.94}, "C5": {"Vzz_1e21_V_per_m2": -2.76, "asymmetry": 0.42}, "C6": {"Vzz_1e21_V_per_m2": -2.92, "asymmetry": 0.44}, "C7": {"Vzz_1e21_V_per_m2": 4.57, "asymmetry": 0.29}, "C8": {"Vzz_1e21_V_per_m2": -3.15, "asymmetry": 0.87}, "C9": {"Vzz_1e21_V_per_m2": -3.14, "asymmetry": 0.32}, "C10": {"Vzz_1e21_V_per_m2": 0.64, "asymmetry": 0.36}, "C11": {"Vzz_1e21_V_per_m2": 4.87, "asymmetry": 0.1}, "C12": {"Vzz_1e21_V_per_m2": 2.11, "asymmetry": 0.01}, "C13": {"Vzz_1e21_V_per_m2": 2.0, "asymmetry": 0.32}, "C14": {"Vzz_1e21_V_per_m2": 4.62, "asymmetry": 0.07}, "H1": {"Vzz_1e21_V_per_m2": 2.88, "asymmetry": 0.03, "isotope": "2H", "quadrupole_coupling_size_MHz": 0.199, "highest_NQR_line_MHz": 0.151}, "H2": {"Vzz_1e21_V_per_m2": 2.61, "asymmetry": 0.07, "isotope": "2H", "quadrupole_coupling_size_MHz": 0.181, "highest_NQR_line_MHz": 0.139}, "H3": {"Vzz_1e21_V_per_m2": 2.67, "asymmetry": 0.09, "isotope": "2H", "quadrupole_coupling_size_MHz": 0.185, "highest_NQR_line_MHz": 0.143}, "H4": {"Vzz_1e21_V_per_m2": 2.8, "asymmetry": 0.02, "isotope": "2H", "quadrupole_coupling_size_MHz": 0.194, "highest_NQR_line_MHz": 0.146}, "H5": {"Vzz_1e21_V_per_m2": 2.62, "asymmetry": 0.08, "isotope": "2H", "quadrupole_coupling_size_MHz": 0.181, "highest_NQR_line_MHz": 0.14}, "H6": {"Vzz_1e21_V_per_m2": 2.71, "asymmetry": 0.08, "isotope": "2H", "quadrupole_coupling_size_MHz": 0.187, "highest_NQR_line_MHz": 0.144}, "H7": {"Vzz_1e21_V_per_m2": 2.75, "asymmetry": 0.03, "isotope": "2H", "quadrupole_coupling_size_MHz": 0.19, "highest_NQR_line_MHz": 0.144}, "H8": {"Vzz_1e21_V_per_m2": 2.66, "asymmetry": 0.1, "isotope": "2H", "quadrupole_coupling_size_MHz": 0.184, "highest_NQR_line_MHz": 0.142}, "H9": {"Vzz_1e21_V_per_m2": 2.82, "asymmetry": 0.03, "isotope": "2H", "quadrupole_coupling_size_MHz": 0.195, "highest_NQR_line_MHz": 0.147}, "H10": {"Vzz_1e21_V_per_m2": 2.92, "asymmetry": 0.08, "isotope": "2H", "quadrupole_coupling_size_MHz": 0.202, "highest_NQR_line_MHz": 0.156}, "H11": {"Vzz_1e21_V_per_m2": 2.79, "asymmetry": 0.1, "isotope": "2H", "quadrupole_coupling_size_MHz": 0.193, "highest_NQR_line_MHz": 0.149}, "H12": {"Vzz_1e21_V_per_m2": 2.71, "asymmetry": 0.08, "isotope": "2H", "quadrupole_coupling_size_MHz": 0.187, "highest_NQR_line_MHz": 0.144}, "H13": {"Vzz_1e21_V_per_m2": 2.78, "asymmetry": 0.09, "isotope": "2H", "quadrupole_coupling_size_MHz": 0.192, "highest_NQR_line_MHz": 0.148}, "H14": {"Vzz_1e21_V_per_m2": 2.67, "asymmetry": 0.09, "isotope": "2H", "quadrupole_coupling_size_MHz": 0.185, "highest_NQR_line_MHz": 0.143}, "O1": {"Vzz_1e21_V_per_m2": 17.5, "asymmetry": 0.7, "isotope": "17O", "quadrupole_coupling_size_MHz": 10.9, "highest_NQR_line_MHz": 3.02}, "O2": {"Vzz_1e21_V_per_m2": 15.4, "asymmetry": 0.41, "isotope": "17O", "quadrupole_coupling_size_MHz": 9.54, "highest_NQR_line_MHz": 2.78}, "O3": {"Vzz_1e21_V_per_m2": 17.4, "asymmetry": 0.69, "isotope": "17O", "quadrupole_coupling_size_MHz": 10.8, "highest_NQR_line_MHz": 3.0}, "O4": {"Vzz_1e21_V_per_m2": -15.2, "asymmetry": 0.02, "isotope": "17O", "quadrupole_coupling_size_MHz": 9.4, "highest_NQR_line_MHz": 2.82}, "N": {"Vzz_1e21_V_per_m2": -9.38, "asymmetry": 0.06, "isotope": "14N", "quadrupole_coupling_size_MHz": 4.64, "highest_NQR_line_MHz": 3.55}, "Cl": {"Vzz_1e21_V_per_m2": 34.8, "asymmetry": 0.23, "Vzz_axis": "towards a neighbouring C", "isotope": "35Cl", "quadrupole_coupling_size_MHz": 68.7, "highest_NQR_line_MHz": 34.6}}}, "ground_state": {"method": "r²SCAN+rVV10", "program": "dft", "energy_above_hull_meV_per_atom": 268, "magnetic_order": "none"}, "notes_on_the_results": {"notes": ["By Löwdin's projections, Cl's p orbital along the axis of Vzz holds 1.28 electrons, and the two across it 1.93 each on average. These counts move charge from anions to cations, so they compare only between sites with like neighbours, and to about 0.03 electron. In our tests such counts followed large changes of a gradient, but not always those of about 10%.", "Where the asymmetry is near 1, Vzz's sign and axis say little.", "The remaining notes are on the crystal's structure and ground state.", "Its volume ends 5% smaller than in the measured structure from which it began. The calculation leaves out thermal and zero-point expansion.", "In our tests on crystals of molecules, so narrow a gap in r²SCAN+rVV10 was typically 25 to 40% narrower than HSE06's, which may itself be too narrow."]}, "run_times": {"this_property": ["r²SCAN+rVV10 single point with electric field gradients (68 atoms, 72 k-points): 19 s on 16 vCPUs (AMD EPYC).", "r²SCAN+rVV10 single point (68 atoms, 72 k-points): 42 s on 16 vCPUs (AMD EPYC).", "Together these used 16 vCPU-minutes."]}}